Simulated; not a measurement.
{"formula": "Ag2AlF5", "space_group": "Cmcm", "property": "Bader charges", "method": {"name": "r²SCAN, with Bader's analysis of the density", "program": "our DFT code", "known_error": "In our tests on over 100 crystals, our DFT code's and VASP's mean charges of an element differed by 0.01 e in the median, and by about 0.3 e at most, in perchlorates, where our DFT code's match a calculation with all the electrons."}, "notes": ["Sites are numbered by element in the order of the structure's list, and are given only where an element's atoms differ by 0.05 e or more.", "A Bader charge is not an oxidation state: in a salt it's usually smaller, and in an alloy it also counts how the atoms share the space.", "Our own script averages the atoms' charges, and gives any maximum of the density on a bond between two like atoms of a non-metal or metalloid to those atoms.", "The remaining notes are on the crystal's structure and ground state.", "r²SCAN puts Cu's and Ag's filled d levels too high, so such a compound's gap is typically 1 to 2 eV too narrow, and can close."], "caution": "The crystal's structure or ground state is in some doubt; see the notes after the results.", "structure": {"cell": {"a": 9.39, "b": 6.081, "c": 7.187}, "sites": [["Ag", "8g", 0.1494, 0.5308, 0.25], ["Al", "4a", 0, 0, 0], ["F", "4c", 0, 0.9416, 0.25], ["F", "8e", 0.1915, 0, 0], ["F", "8f", 0, 0.2896, 0.0396]], "relaxed_in": "r²SCAN", "starting_structure": "a calculated one, made by putting other elements into a structure from the Materials Project or the Crystallography Open Database and relaxing it with the learned potential PET-OMat"}, "values": {"mean_charges_e": {"Ag": 0.8, "Al": 2.64, "F": -0.85}, "charges_of_unlike_sites_e": {"F1": -0.9, "F2": -0.83, "F3": -0.84}, "mean_basin_volumes_Å3": {"Ag": 18.7, "Al": 3.0, "F": 12.4}}, "ground_state": {"method": "r²SCAN", "program": "our DFT code", "energy_above_hull_meV_per_atom": 33, "magnetic_order": "none"}, "notes_on_the_results": {"notes": ["The remaining notes are on the crystal's structure and ground state.", "The crystal's relaxation moved far from the starting structure.", "The crystal lies 33 meV per atom above another structure of this formula, one from Alexandria in space group Immm."]}, "run_times": {"this_property": ["Our DFT code, r²SCAN single point with Bader charges (16 atoms, 192 k-points): 13 s on 4 vCPUs (AMD EPYC)."]}}